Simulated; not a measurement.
{"formula": "Ba2YAg5S6", "space_group": "C2/m", "property": "lattice thermal conductivity", "of": {"temperature_K": 300}, "method": {"name": "the phonons' Boltzmann equation with three-phonon, four-phonon and isotope scattering, and wave-like tunnelling between branches, on forces from r²SCAN", "program": "The DFT code, phono3py 4.13 and FourPhonon 1.3, with our own scripts for the force constants", "known_error": "In our test of r²SCAN near 300 K on 7 crystals with such strongly damped phonons, it was typically a factor of 1.4 from the measured value, and mostly too low."}, "notes": ["The crystal is taken as perfectly ordered, and any mixing of its elements on one kind of site, as in a solid solution, would usually lower the conductivity, and greatly if their masses differ widely.", "The conductivity is a mean over directions, for the perfect lattice as it is at 0 K, whether or not that survives to this temperature.", "The force constants were fitted to the forces in 100 randomly displaced supercells, with Born charges found by perturbation theory with r²SCAN.", "The strongest bonds set the cubic forces' share, which says little of a loosely held atom.", "The carriers' medians are weighted by the heat that each mode carries, and that of the free path needn't be the product of the other two. These medians follow whichever modes still carry the heat, so more scattering can raise them.", "Branches are counted from the lowest at each wavevector.", "The phonons' mesh has 650 wavevectors, and a listed mode's share of the heat is that of all its equivalent wavevectors together. The modes nearest Γ also stand for the longer waves that the mesh misses, so their shares, and those of the lowest frequencies, depend on the mesh. The four-phonon rates are sampled at random, so the lifetime and share of a mode that is scattered mostly that way can be far off.", "Tunnelling between branches is in the conductivity, and is left out of the shares of the heat and of the medians.", "The grains' walls are taken to scatter every phonon. The values by axis within one grain have the bulk crystal's tunnelling.", "An element's sites are numbered in the order in which the structure lists them.", "Wavevectors q are in the reciprocal axes of the conventional cell.", "The remaining notes are on the crystal's structure and ground state.", "r²SCAN puts Cu's and Ag's filled d levels too high, so such a compound's gap is typically 0.6 to 1.1 eV too narrow, and can close."], "caution": "Some of these results are doubtful; see the notes after them.", "values": {"conductivity_W_per_m_K": 0.64, "conductivity_by_axis_W_per_m_K": {"a": 0.58, "b": 0.79, "c": 0.53}, "principal_conductivities_W_per_m_K": [0.45, 0.68, 0.79], "isotopically_pure_conductivity_W_per_m_K": 0.64, "conductivity_in_100_nm_grains_W_per_m_K": 0.56, "conductivity_by_axis_within_one_100_nm_grain_W_per_m_K": {"a": 0.48, "b": 0.74, "c": 0.45}, "frequency_below_which_heat_is_carried_in_100_nm_grains_cm-1": {"50%": 44, "90%": 149}, "percent_of_heat_by_the_lowest_three_branches_in_100_nm_grains": 45, "lattice_thermal_diffusivity_mm2_per_s": 0.38, "isochoric_heat_capacity_MJ_per_m3_K": 1.69, "heat_carriers": {"median_free_path_nm": 5.0, "median_speed_km_per_s": 1.8, "median_lifetime_ps": 3.4, "percent_of_heat_capacity_that_carries_half_the_heat": 0.85}, "frequency_below_which_heat_is_carried_cm-1": {"50%": 35, "90%": 137}, "percent_of_heat_by_frequency_cm-1": {"0 to 20": 28, "20 to 40": 27, "40 to 60": 14, "60 to 80": 5, "80 to 100": 5, "100 to 120": 6, "120 to 140": 5, "140 to 160": 3, "160 to 180": 1, "180 to 200": 2, "over 200": 4}, "percent_of_heat_by_branch": {"1": 12, "2": 21, "3": 20, "4": 7, "5": 4, "6": 3, "7 to 42": 34}, "modes_that_carry_the_most_heat": [{"branch": 3, "at": "q = (1/5, 0, 0)", "equivalent_wavevectors": 2, "frequency_cm-1": 19, "speed_km_per_s": 3.9, "lifetime_ps": 28, "percent_of_heat": 5.3}, {"branch": 3, "at": "q = (0, 0, 1/5)", "equivalent_wavevectors": 2, "frequency_cm-1": 26, "speed_km_per_s": 4.3, "lifetime_ps": 14, "percent_of_heat": 4.6}, {"branch": 2, "at": "q = (1/5, 1/13, 0)", "equivalent_wavevectors": 4, "frequency_cm-1": 16, "speed_km_per_s": 2.0, "lifetime_ps": 30, "percent_of_heat": 3.5}, {"branch": 2, "at": "q = (0, 0, 1/5)", "equivalent_wavevectors": 2, "frequency_cm-1": 11, "speed_km_per_s": 1.9, "lifetime_ps": 45, "percent_of_heat": 2.6}, {"branch": 3, "at": "q = (1/5, 0, −1/5)", "equivalent_wavevectors": 2, "frequency_cm-1": 26, "speed_km_per_s": 3.4, "lifetime_ps": 15, "percent_of_heat": 2.5}, {"branch": 2, "at": "q = (1/5, 0, 0)", "equivalent_wavevectors": 2, "frequency_cm-1": 11, "speed_km_per_s": 2.2, "lifetime_ps": 37, "percent_of_heat": 2.2}, {"branch": 1, "at": "q = (1/5, 0, 0)", "equivalent_wavevectors": 2, "frequency_cm-1": 10, "speed_km_per_s": 2.0, "lifetime_ps": 34, "percent_of_heat": 1.8}, {"branch": 4, "at": "q = (1/5, 0, 1/5)", "equivalent_wavevectors": 2, "frequency_cm-1": 35, "speed_km_per_s": 4.0, "lifetime_ps": 8.6, "percent_of_heat": 1.8}], "heat_capacity_weighted_anharmonic_linewidth_percent_of_frequency": 7.5, "cubic_forces_at_classical_thermal_displacements_percent_of_harmonic": 25, "four_phonon_percent_of_heat_carrying_phonons_scattering": 18, "tunnelling_percent_of_conductivity": 30}, "structure": {"cell": {"a": 13.948, "b": 4.183, "c": 11.218, "beta": 95.14}, "sites": [["Ag", "2a", 0, 0, 0], ["Ag", "4i", 0.0185, 0, 0.2522], ["Ag", "4i", 0.3557, 0, 0.0419], ["Ba", "4i", 0.2537, 0, 0.7036], ["Y", "2d", 0, 0.5, 0.5], ["S", "4i", 0.1253, 0, 0.4527], ["S", "4i", 0.1586, 0, 0.1007], ["S", "4i", 0.4126, 0, 0.2673]], "relaxed_in": "r²SCAN", "starting_structure": "a calculated one from the Materials Project"}, "ground_state": {"method": "r²SCAN", "program": "dft", "energy_above_hull_meV_per_atom": 0, "magnetic_order": "none"}, "notes_on_the_results": {"notes": ["The direction of the lowest principal value lies 37° from c.", "The conductivity would be 18% higher without four-phonon scattering, and unchanged in the relaxation-time approximation.", "Our own correction for the longest sound waves, which phono3py's mesh samples poorly, gives 10% of the conductivity.", "Tunnelling isn't calculated again for the mean values without four-phonon scattering, with one isotope of each element and in grains, but is held at 0.19 W/(m K).", "By the fitted force constants, the lowest optical mode at Γ is 32 cm⁻¹, moving the atoms mostly along b, with 85% of its kinetic energy on Ag (35% on Ag3 and 27% on Ag1); and the lowest mode of the waves that double the cell, at q = (0, 0, 1/2), is 20 cm⁻¹, moving the atoms mostly along b, with 45% of its kinetic energy on Ag (35% on Ag2), 26% on Ba and 19% on S. Under 40 cm⁻¹ the fit can be off by tens of cm⁻¹, and can hide a weak instability.", "At 300 K its phonons are strongly damped. Heat then also shifts their frequencies, which is left out, and can change the value by a third or more.", "A separate calculation of its harmonic spectrum, by frozen waves, found no imaginary mode at its own wavevectors."]}, "run_times": {"this_property": ["Drawing of randomly displaced supercells: 1 s on 4 vCPUs (AMD EPYC).", "r²SCAN single point, 104 runs: from 8 s (42 atoms, 2×2×2 k-mesh) to 65 s (70 atoms, 2×2×2 k-mesh) on 16 vCPUs, summing to 38 min.", "r²SCAN DFPT permittivity and Born charges with their ground state (14 atoms, 60 k-points, further k-points of its own for the field's response): 47 s on 16 vCPUs (AMD EPYC).", "phono3py and FourPhonon, phonon Boltzmann transport with three-phonon scattering and randomly sampled four-phonon processes, after a fit of force constants to given forces (14 atoms, 650 three-phonon q-points): 8.2 min on 16 vCPUs (Intel Xeon).", "Together these used 13 vCPU-hours."]}}